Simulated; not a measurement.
{"formula": "Cs2Cu2TiS4", "space_group": "P4_2/mcm", "property": "effective masses", "method": {"name": "r²SCAN+rVV10 without spin–orbit coupling or phonons, as the bare bands' conductivity masses, averaged over each edge's carriers at 300 K", "program": "The DFT code and BoltzTraP2 26.3.1", "known_error": "In our tests against HSE06 with spin–orbit coupling, r²SCAN's mean masses were 8% off for the electrons of 12 semiconductors and 13% off for the holes of nine, which were mostly too light."}, "notes": ["A carrier's mass is the harmonic mean over directions.", "The distance to the next band is the least at one k-point, among the states within 0.1 eV of the edge.", "The remaining notes are on the crystal's structure and ground state.", "r²SCAN+rVV10 puts Cu's and Ag's filled d levels too high, so such a compound's gap is typically 0.6 to 1.1 eV too narrow, and can close."], "values": {"electron_mass_mₑ": 0.89, "electron_masses_by_direction_mₑ": {"in the ab plane": 0.73, "along c": 1.6}, "electron_density_of_states_mass_mₑ": 0.86, "effective_density_of_conduction_states_at_300_K_per_cm3": 2e+19, "conduction_bottom_at": "Γ", "distance_to_the_next_conduction_band_eV": 0.03, "hole_mass_mₑ": 1.8, "hole_masses_by_direction_mₑ": {"in the ab plane": 1.4, "along c": 5.0}, "hole_density_of_states_mass_mₑ": 2.4, "effective_density_of_valence_states_at_300_K_per_cm3": 9.4e+19, "valence_top_at": "M", "distance_to_the_next_valence_band_eV": 0.0}, "structure": {"cell": {"a": 5.616, "c": 13.784}, "sites": [["Cs", "4i", 0.2608, 0.2608, 0], ["Cu", "4e", 0, 0.5, 0.25], ["Ti", "2b", 0, 0, 0.25], ["S", "8o", 0.2388, 0.2388, 0.3408]], "relaxed_in": "r²SCAN+rVV10", "starting_structure": "a calculated one from the Open Quantum Materials Database"}, "ground_state": {"method": "r²SCAN+rVV10", "program": "dft", "energy_above_hull_meV_per_atom": 0, "magnetic_order": "none"}, "run_times": {"this_property": ["r²SCAN+rVV10 single point with band energies, 5 runs (18 atoms, 32 k-points): from 9 s (bands at 24 k-points) to 27 s (bands at 123 k-points) on 16 vCPUs (Intel Xeon), summing to 1.7 min.", "BoltzTraP2, band interpolation and Boltzmann transport (18 atoms, 9 bands, 254 irreducible k-points): 3 s on 4 vCPUs (AMD EPYC).", "Together these used 27 vCPU-minutes."]}}